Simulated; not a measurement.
{"what": "The passage of one Co atom through graphene with a divacancy whose 4 rim atoms are replaced by O.", "series": ["Metals through graphene with a divacancy whose 4 rim atoms are replaced by O (the metal changes)", "Co through openings in graphene (the opening changes)"], "method": "Plane-wave PAW DFT in our DFT code, with a smooth cutoff about 540 eV, Gaussian smearing of 0.05 eV, a dipole correction and a search for lower electronic states at each minimum and top. Structures, and every value that names no other method, are from r²SCAN+rVV10 on a shifted 2×2 k-mesh, at its own lattice constant. The values of HSE06+rVV10, rev-vdW-DF2, RPBE are single points at those structures, and not their own minima or saddles. HSE06's rVV10 has our DFT code's own fitted damping. RPBE has no dispersion. Each value under energies includes the change that r²SCAN+rVV10 gave on a shifted 4×4 k-mesh. The periodic cell is neutral, with one guest, and the sheet free-standing, with no substrate, metal film or field. Energies are static, with no zero-point or thermal terms, and with collinear spin and no spin–orbit coupling.", "search": "The learned potential PET-MAD-S 1.6 proposed the structures: it dropped the atom on up to ten spots of each face (or of one, where they're alike) and put it at 16 random places in the sheet, all within 2.5 Å of the defect's middle, and relaxed 9 ways through, of which 3 had their minima relaxed in DFT. The minima and tops given here were then relaxed in r²SCAN+rVV10, with every atom free and the cell fixed, the tops by a climbing elastic band. The atom was also dropped into the widest channel in r²SCAN+rVV10 itself. The path is the lowest over all those hops, which may be joined through copies by symmetry. Hops that looked far lower than the highest weren't climbed. No path was tried on which the atom stays behind in place of one of the sheet's, so a lower route may exist.", "lab_check": "The barriers are unchecked, as we found no measured one for a metal's passage through a known opening. Against related measurements, mostly on supported sheets or bulk crystals, r²SCAN+rVV10 missed two of our marks. Taking a top under the free atom's energy plus 0.3 eV as passable, it gave 4 of 5 reported outcomes (3 of them inferred with DFT's help), but not the only one that was blocked, Au at bilayer silica. For K on graphene it gave a binding 46% (0.46 eV) stronger, and a height just over 7% lower, than those on graphite, against marks of 25% and 7%. It met our marks on 6 bond lengths in graphene's holes (1.2% off on average; 4 are EXAFS fits of N-doped carbon powders) and on adatoms' sites and magnetism (5 of 6 right, but not Co's site).", "known_errors": "The search can miss a lower path or minimum. A second one, with other random starts and twice the effort, moved 5 of 58 random cases' barriers by over 0.1 eV: one down by 0.4 eV (53%), and four up by 8 to 14%. Another learned potential led DFT to a barrier over 0.1 eV lower in 2 of 27 (by 4 to 5%), and to such a deeper minimum in 1 of 28 (by 7% of its binding). Cells about twice as large moved 10 barriers by 0.05 eV on average (1.5% of their mean, but 45% of the smallest), and their binding energies by up to 7%, though the cases that depend most on the k-mesh weren't among them. In 4 cases VASP, on the same structures, differed by up to 0.02 eV in the barrier (at most 8%) and up to 0.13 eV in the binding energy (29% of that one).", "definitions": "A minimum counts if the guest has pulled none of the sheet's atoms from its place and lies within 3.3 Å of the defect's axis, or else only where no other was found. A landing is the lowest such one that an atom dropped from that side relaxed into, which can lie within the sheet, or at which the proposed paths stopped at over 0.5 Å from the middle on that side, if the way from there has the same top. A barrier is the path's top over that landing, so it leaves out the energy to get away again afterwards. The binding energy is the free atom's and the empty sheet's, less that of the deepest minimum that counts, which needn't lie on the path. A height is over the sheet's middle plane, as that lies about the atom. The solid metal is hcp Co.", "empty_sheet": {"cell": "C66O4", "unstrained_lattice_constant_A": 2.455, "faces_are_alike": true, "widest_straight_channel_radius_to_the_nuclei_A": 1.9, "buckling_A": 0.01, "cell_moment_muB": {"r²SCAN+rVV10": 0.0, "HSE06+rVV10": 0.0, "rev-vdW-DF2": 0.0, "RPBE": 0.0}, "work_function_of_the_upper_face_eV": 3.96, "about": "This is the lowest form that was found from starts near the plain cut. One whose atoms have hopped to other sites could be lower.", "largest_move_as_the_opening_relaxed_A": 0.1}, "free_atom_moment_muB": {"r²SCAN+rVV10": 3.0, "HSE06+rVV10": 3.0, "rev-vdW-DF2": 3.0, "RPBE": 3.0}, "outcome": "From above the atom relaxes as far as it does from below, so no barrier was found on the way in. What holds it back is the depth of its minimum. In r²SCAN+rVV10 the opening holds the atom 1.0 eV more tightly than the perfect sheet does, so getting away costs more than passing. In its deepest minimum the guest has opened a bond of the sheet, and pushed one O 2.0 Å from its site. That minimum still counts, as each atom keeps at least half of its bonds.", "energies": {"barrier_from_above_eV": {"r²SCAN+rVV10": 0.0}, "binding_energy_eV": {"r²SCAN+rVV10": 1.8, "HSE06+rVV10": 1.08, "rev-vdW-DF2": 1.72, "RPBE": 1.04}, "deepest_minimum_over_the_solid_metal_eV": {"r²SCAN+rVV10": 3.1}, "deepest_minimum_over_an_adatom_on_the_perfect_sheet_eV": {"r²SCAN+rVV10": -0.97, "HSE06+rVV10": -0.81, "rev-vdW-DF2": -0.94, "RPBE": -0.9}}, "agreement": {"binding_energy": "The 4 functionals span 0.76 eV (42% of r²SCAN+rVV10's value), and agree on the sign."}, "landing_from_above": {"height_A": -0.18, "nearest_neighbours_A": {"C": [1.87, 1.98], "O": [1.89, 2.09]}, "guest_hirshfeld_moment_muB": 2.05, "guest_bader_charge_e": 0.96, "sheet_bonds_opened": ["C–O from 1.38 to 2.97 Å"], "largest_move_of_a_sheet_atom_A": 2.05, "cell_moment_muB": {"r²SCAN+rVV10": 3.0, "HSE06+rVV10": 3.0, "rev-vdW-DF2": 2.05, "RPBE": 2.07}, "work_function_of_the_upper_face_eV": 4.12}, "structures": {"about": "Cartesian positions in Å, from r²SCAN+rVV10, of the guest and of 24 of the sheet's atoms about its way.", "cell": [[14.728, 0.0, 0.0], [-7.364, 12.755, 0.0], [0.0, 0.0, 14.0]], "empty": ["C -1.78 2.49 0.00", "O -0.58 1.81 0.00", "C -1.82 3.88 0.00", "O 0.58 -1.81 0.00", "C 1.78 -2.49 0.00", "O 1.86 0.41 0.00", "C 3.04 -0.30 0.00", "C 0.63 2.48 0.00", "C 1.84 1.78 0.00", "C -0.59 4.62 0.00", "C 0.63 3.90 0.00", "C 2.98 -1.72 0.00", "C 4.27 0.37 0.00", "C 3.06 2.49 0.00", "C 1.85 4.61 0.00", "C -4.27 -0.37 0.00", "C -3.06 -2.49 0.00", "C -3.04 0.30 0.00", "O -1.86 -0.41 0.00", "C -4.24 2.45 0.00", "C -2.98 1.72 0.00", "C -0.63 -3.90 0.00", "C -1.84 -1.78 0.00", "C -0.63 -2.48 0.00"], "landing_from_above": ["Co -0.45 1.13 -0.50", "C -1.91 2.46 -0.72", "O -1.39 2.05 -1.87", "C -1.82 3.88 -0.29", "O 0.59 -1.79 -0.07", "C 1.81 -2.48 0.00", "O 1.93 0.42 0.25", "C 3.09 -0.30 0.17", "C 0.71 2.42 0.20", "C 1.94 1.82 0.26", "C -0.59 4.56 -0.10", "C 0.66 3.84 0.08", "C 3.01 -1.72 0.08", "C 4.32 0.36 0.19", "C 3.15 2.50 0.24", "C 1.86 4.59 0.14", "C -4.30 -0.38 -0.03", "C -3.06 -2.48 -0.03", "C -3.11 0.33 -0.17", "O -1.88 -0.36 -0.20", "C -4.30 2.45 -0.11", "C -3.09 1.72 -0.28", "C -0.62 -3.88 -0.01", "C -1.83 -1.77 -0.09", "C -0.61 -2.46 -0.05"]}, "run_times": ["relaxation with r²SCAN+rVV10 in our DFT code (2 atoms): 4 s on 8 vCPUs (AMD EPYC).", "starting structures, relaxed by the learned potential PET-MAD-S 1.6 (70 atoms): 58 s on 4 vCPUs (AMD EPYC).", "r²SCAN+rVV10 relaxations in our DFT code, with searches for lower electronic states, 12 runs (70 to 71 atoms): 95 to 493 s each on 16 vCPUs (AMD EPYC, Intel Xeon).", "a search for resting places and paths, by the learned potential PET-MAD-S 1.6 (71 atoms): 1,001 s on 8 vCPUs (AMD EPYC).", "single points in our DFT code, with searches for lower electronic states, by r²SCAN+rVV10, rev-vdW-DF2, RPBE, 3 runs (1 to 71 atoms): 204 to 404 s each on 16 vCPUs (AMD EPYC).", "HSE06+rVV10 single point in our DFT code, started from r²SCAN+rVV10's, with searches for lower electronic states, 3 runs (1 to 71 atoms): 25 to 37 s each on one H200.", "r²SCAN+rVV10 relaxation of the solid metal in our DFT code (2 atoms): 16 s on 8 vCPUs (AMD EPYC)."]}